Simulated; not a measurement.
{"step": "H in the O vacancy → the vacancy + H on a nearby anion, in a cell of charge +1", "site": "a vacancy of O", "place": "0.1 Å into the amorphous HfO₂ from interface 2, the first interface of SiO₂ with HfO₂", "stack": "HfO₂/SiO₂ on Si(001)", "series": ["the reactions of one O vacancy (at O249, a vacancy of O) in a stack of HfO₂/SiO₂ on Si(001), by the reagent", "the step H in the O vacancy → the vacancy + H on a nearby anion, in a cell of charge +1, at the O vacancy of amorphous HfO₂ in a stack of HfO₂/SiO₂ on Si(001), by its depth at interface 2, the first interface of SiO₂ with HfO₂", "H in the O vacancy → the vacancy + H on a nearby anion, in a cell of charge +1, at the vacancy that O249 leaves in a stack of HfO₂/SiO₂ on Si(001), and in stacks of the same bonding, by the high-κ layer's share of Zr"], "model": "The clean cell has 289 atoms and is 10.9 × 10.9 Å in the plane. It repeats 16 Å of Si, 6 Å of amorphous SiO₂, 10 Å of amorphous HfO₂ and 6 Å of amorphous SiO₂, with no vacuum. The cell is a periodic stack of 16 Å of Si(001), at its own r²SCAN lattice in the plane, and 10 Å of amorphous HfO₂, of about 9.5 g/cm³, with 6 Å of amorphous SiO₂ between them on each side. The channel's two faces have 24 Si–O and 4 Si–H bonds, and 2 Si–Si between their own atoms. The film has just enough oxygen to close every shell. The learned potentials NEP89 and PET-MAD melted the film and cooled it over about 160 ps, with restraints that kept the faces' chosen bonds, the layers and a small dipole, and kept it from crystallising. It was chosen from several such quenches for a clean gap and a weak field in the channel, in r²SCAN. r²SCAN made and undid 24 defects in it, to let it settle, and relaxed its atoms and its period. A real interface has many local structures, and this is only one model.", "method": "Plane-wave PAW DFT in our DFT code, with waves that fade out about a cutoff of 510 eV and end at 561, the one k-point (¼, ¼, ¼) and 0.01 eV of Gaussian smearing. A model of springs sketched routes for this step, with its possible partners and the sides from which they meet. A learned potential followed those, and proposed 4 routes. The meta-GGA r²SCAN took a single point at each one's top, and relaxed the ends of the lowest 2, with all atoms free in a fixed lattice. It ran a climbing-image nudged elastic band of five inner images on 1 of them. The screened hybrid HSE06 then relaxed that route's ends and band again. The values in the double range-separated hybrid HISS are single points on HSE06's structures. A charge's periodic images are removed by this study's own solution of Komsa and Pasquarello's model for layered dielectrics. A band edge is the bulk's in the same functional, lined up by the potential in its layer. Every functional's start, top and end were solved with a search for lower electronic states. This is one step at one site of one model, and another mechanism can be lower. The energies have no vibrations, tunnelling or temperature.", "known_errors": "Against 10 measured activation energies of H₂'s reaction with dangling bonds and of the H's loss, with zero-point terms, HSE06 was 0.35 eV off on average (16% of their size). That missed our marks, but beat predicting no change between like cases. The others' mean misses were: HISS 0.36 eV (17%), r²SCAN 0.39 eV (18%). At the Si and Ge of a channel, its barriers counted from H₂ in the gas were on average 0.33 eV too low (21%), and its energies to free an H atom 0.48 eV too high (18%). Some of the measured barriers count from H₂ dissolved in the oxide, which could move that first error by 0.1 eV (6%) either way. Those are all in Si, SiGe, SiC or SiO₂, and no other material's, passivant's or step's energy was checked. In 162 cases drawn at random, a wider search from another seed found a top over 0.1 eV lower in r²SCAN for 11, by up to 1.05 eV (65% of its barrier). In 124 cases, VASP's r²SCAN barrier on the same structures differed by 0.01 eV on average (0.9%).", "notes": ["In r²SCAN another route's end, with the products placed otherwise, lies 0.59 eV under this one's, so the barrier from there is that much higher."], "conventions": "The reaction energy is the end's less the start's. Each is this route's own local minimum, with the reactants or the products side by side, and their lowest form can lie well under it. Atoms keep their numbers in the clean stack, but for added ones and the site's own H, which follow those, and z runs across the layers. Each near atom is given in one periodic image, so a bond may cross the cell's edge. An IAO charge is an atom's charge in our DFT code's intrinsic atomic orbitals. This thin cell's gap is wider than the bulk's, so it can hold a carrier on atoms that it would leave in a thick layer.", "bonds_in_HSE06": {"broken": ["Hf230–H290", "Si269–H290"], "formed": ["O190–H290"]}, "barrier_eV": {"HSE06": 1.86, "HISS": 2.08, "r²SCAN": 1.93}, "reverse_barrier_eV": {"HSE06": 0.56, "HISS": 0.61, "r²SCAN": 0.51}, "reaction_energy_eV": {"HSE06": 1.31, "HISS": 1.47, "r²SCAN": 1.43}, "agreement_of_the_functionals": {"spread_of_the_barrier": "0.22 eV, or 12% of HSE06's barrier", "all_give_the_reaction_energy_one_sign": true}, "paths": {"HSE06": {"distance_along_it_angstrom": [0.0, 0.53, 1.15, 1.76, 2.67, 3.67, 4.46], "uncorrected_energy_eV": [0.0, 0.06, 0.68, 1.86, 1.68, 1.42, 1.28], "lengths_angstrom": {"O190–H290": [2.45, 2.3, 1.81, 1.13, 0.98, 0.97, 0.99], "Hf230–H290": [2.2, 2.18, 2.28, 2.46, 3.16, 3.99, 4.28], "Hf260–H290": [2.45, 2.47, 2.41, 2.31, 2.45, 2.64, 2.64], "Si269–H290": [1.56, 1.54, 1.59, 2.03, 2.51, 3.35, 3.87]}}, "r²SCAN": {"distance_along_it_angstrom": [0.0, 0.89, 1.74, 2.48, 3.2, 3.77, 4.43], "uncorrected_energy_eV": [0.0, 0.38, 1.93, 1.81, 1.62, 1.5, 1.4], "lengths_angstrom": {"O190–H290": [2.47, 2.01, 1.11, 0.99, 0.97, 0.98, 0.99], "Hf230–H290": [2.19, 2.23, 2.5, 3.09, 3.71, 4.09, 4.28], "Hf260–H290": [2.46, 2.43, 2.31, 2.42, 2.58, 2.65, 2.63], "Si269–H290": [1.56, 1.55, 2.07, 2.46, 3.0, 3.51, 3.89]}}}, "hydrogen's_vibrations_in_r²SCAN": {"moving_atoms_with_all_others_held": ["H290"], "harmonic_modes_per_cm": {"start": [837, 1121, 1849], "top": [605, 1351, 1519], "end": [685, 1206, 3079]}, "note": "The top's unstable mode needs atoms that are held here, so it isn't among these, and the top's zero-point term keeps a mode too many.", "zero_point_energy_to_add_eV": {"barrier": {"H": -0.021, "D": -0.015}, "reverse_barrier": {"H": -0.093, "D": -0.066}, "reaction_energy": {"H": 0.072, "D": 0.051}}}, "rates": {"about": "Estimates as (kT/h) exp(−barrier/kT), with any zero-point term above, and with no entropy or tunnelling. They are for atoms that already lie as at that end, so the supply of a reactant isn't in them. A barrier under 0.15 eV has none, nor has a path with no top between its ends, or an end that is held or that lies over a dip. The isotope ratio is from the harmonic partition functions of the modes above. An error of 0.1 eV is a factor of 18 at 125 °C, and of 6 at 400 °C.", "forward at 125 °C": {"log10_per_second": {"HSE06": -10.4, "HISS": -13.1, "r²SCAN": -11.2}, "spread_in_decades": 2.7, "rate_over_that_with_D_for_every_moving_H": 1.1}, "forward at 400 °C": {"log10_per_second": {"HSE06": -0.6, "HISS": -2.3, "r²SCAN": -1.1}, "spread_in_decades": 1.7, "rate_over_that_with_D_for_every_moving_H": 1.1}, "reverse at 125 °C": {"log10_per_second": {"HSE06": 7.0, "HISS": 6.4, "r²SCAN": 7.6}, "spread_in_decades": 1.2, "rate_over_that_with_D_for_every_moving_H": 2.2}, "reverse at 400 °C": {"log10_per_second": {"HSE06": 9.7, "HISS": 9.3, "r²SCAN": 10.0}, "spread_in_decades": 0.7, "rate_over_that_with_D_for_every_moving_H": 1.5}}, "electrons_in_HSE06": {"gap of Si, eV": 1.13, "start": {"iao_charges": {"H290": -0.26, "Si269": 1.64, "Hf230": 1.49, "Hf260": 1.6, "O190": -0.88}}, "top": {"iao_charges": {"H290": 0.2, "Si269": 1.23, "Hf230": 1.39, "Hf260": 1.59, "O190": -0.83}, "localised orbitals over the valence edge of Si": [{"eV": -2.07, "spin": "both", "filling": 1.0, "largest_shares": {"H290": 0.15, "Si269": 0.14, "O190": 0.07, "O163": 0.07}}]}, "end": {"iao_charges": {"H290": 0.39, "Si269": 1.15, "Hf230": 1.36, "Hf260": 1.52, "O190": -0.8}, "localised orbitals over the valence edge of Si": [{"eV": -1.98, "spin": "both", "filling": 1.0, "largest_shares": {"Si269": 0.3, "O163": 0.1, "Hf230": 0.09, "Hf260": 0.07}}]}}, "ends_in_HSE06": {"start": [{"atom": "H290", "bonds_angstrom": {"Si269": 1.562, "Hf230": 2.197, "Hf260": 2.454}, "bond_angles_degrees": [98.9, 105.7, 153.6]}, {"atom": "Si269", "bonds_angstrom": {"O163": 1.541, "H290": 1.562, "O242": 1.6, "O252": 1.649}, "bond_angles_degrees": [95.0, 103.2, 106.6, 107.1, 120.1, 120.3]}, {"atom": "Hf230", "bonds_angstrom": {"O130": 2.01, "O265": 2.025, "O277": 2.034, "O139": 2.171, "H290": 2.197, "O158": 2.219, "O252": 2.348}}, {"atom": "Hf260", "bonds_angstrom": {"O221": 1.913, "O259": 1.993, "O190": 2.025, "O183": 2.062, "O158": 2.221, "H290": 2.454}}, {"atom": "O190", "bonds_angstrom": {"Si282": 1.615, "Hf260": 2.025}, "bond_angles_degrees": [169.8]}], "end": [{"atom": "H290", "bonds_angstrom": {"O190": 0.988}}, {"atom": "Si269", "bonds_angstrom": {"O163": 1.582, "O242": 1.652, "O252": 1.744}, "bond_angles_degrees": [95.8, 111.7, 112.0]}, {"atom": "Hf230", "bonds_angstrom": {"O265": 2.006, "O130": 2.042, "O277": 2.05, "O252": 2.212, "O139": 2.223, "O158": 2.243}}, {"atom": "Hf260", "bonds_angstrom": {"O221": 1.913, "O183": 1.964, "O259": 2.046, "O158": 2.167, "O190": 2.347}}, {"atom": "O190", "bonds_angstrom": {"H290": 0.988, "Si282": 1.683, "Hf260": 2.347}, "bond_angles_degrees": [96.3, 114.6, 144.5]}]}, "near_atoms_in_HSE06_angstrom": {"start": {"H290": [0.79, 0.75, 0.66], "O190": [-0.5, -1.23, 0.03], "Si269": [0.75, 2.17, 0.0], "Si282": [-1.97, -0.68, -0.34], "O139": [-2.02, 0.8, 0.35], "Hf260": [1.36, -1.63, 0.71], "Hf230": [-0.82, 0.75, 2.15], "O242": [0.64, 1.95, -1.58], "O221": [2.3, -1.08, -0.86], "O158": [0.53, -0.94, 2.65], "O252": [-0.55, 2.69, 0.86], "O169": [-2.38, -0.33, -1.86], "O163": [1.98, 2.87, 0.6], "O130": [-1.86, -0.89, 2.68], "O127": [-3.04, -1.74, 0.3], "Si217": [2.14, -1.35, -2.45], "O237": [0.88, -2.38, -2.61], "O183": [2.92, -1.14, 1.97], "O265": [0.41, 1.52, 3.57], "O259": [1.68, -3.6, 0.68], "Hf245": [2.1, 0.1, 3.61], "O220": [-1.88, -2.42, -3.16], "Si251": [-0.45, -3.18, -3.13], "O264": [4.09, 1.74, 1.07], "O195": [0.1, -3.87, 2.82], "O289": [-0.76, -4.43, -2.17]}, "top, those over 0.1 Å from the start": {"H290": [0.0, 0.0, 0.0], "O190": [-0.49, -1.01, -0.14], "Si269": [0.67, 1.91, 0.07], "Si282": [-2.08, -0.58, -0.39], "O139": [-2.12, 0.85, 0.36], "Hf260": [1.48, -1.61, 0.76], "O169": [-2.5, -0.23, -1.9], "O163": [1.85, 2.66, 0.79], "O220": [-1.86, -2.32, -3.12]}, "end, those over 0.1 Å from the start": {"H290": [-0.16, -1.69, -1.23], "O190": [-0.52, -1.4, -0.36], "Si269": [0.85, 1.78, 0.15], "Si282": [-2.05, -0.7, -0.42], "O139": [-1.93, 0.69, 0.35], "Hf260": [1.53, -1.41, 0.77], "Hf230": [-0.73, 0.78, 2.22], "O242": [0.68, 1.78, -1.49], "O221": [2.29, -1.11, -0.96], "O252": [-0.49, 2.56, 0.94], "O169": [-2.51, -0.32, -1.91], "Si217": [2.1, -1.38, -2.54], "O237": [0.7, -2.32, -2.58], "O183": [3.05, -1.02, 1.96], "O259": [1.74, -3.45, 0.75], "O220": [-1.98, -2.4, -3.19], "Si251": [-0.57, -3.2, -3.17], "O264": [4.17, 1.8, 1.0], "O289": [-0.89, -4.42, -2.2]}}, "run_times": ["r²SCAN relaxation in our DFT code (289 atoms): 156 s on 16 vCPUs (AMD EPYC).", "r²SCAN single point with a search for lower states in our DFT code (289 atoms): 184 s on 32 vCPUs (AMD EPYC).", "sketches of the reaction's routes from a model of springs: 4 s on 2 vCPUs (AMD EPYC).", "searches for saddles and their ends with a learned potential, and not DFT (289 atoms): 39 s on one shared H100.", "r²SCAN single point in our DFT code, 4 runs (289 atoms): 94 to 192 s each on 16 vCPUs (AMD EPYC 9755, Intel Xeon).", "r²SCAN relaxation of a reaction's end in our DFT code, 4 runs (289 atoms): 301 to 483 s each on 16 vCPUs (AMD EPYC, Intel Xeon).", "r²SCAN elastic band in our DFT code (289 atoms): 1,553 s on 32 vCPUs (Intel Xeon).", "r²SCAN single point with a search for lower states in our DFT code, 3 runs (289 atoms): 19 to 22 s each on one H100.", "HSE06 relaxation in our DFT code (289 atoms): 481 s on 32 vCPUs (AMD EPYC).", "HSE06 single point with a search for lower states in our DFT code, 4 runs (289 atoms): 74 to 79 s each on one H100.", "HSE06 relaxation of a reaction's end in our DFT code, 2 runs (289 atoms): 25 to 27 s each on one H100.", "HSE06 elastic band in our DFT code (289 atoms): 174 s on one H100.", "HISS single point with a search for lower states in our DFT code, 3 runs (289 atoms): 101 to 126 s each on one H100.", "HISS single point with a search for lower states in our DFT code (289 atoms): 100 s on one H200.", "r²SCAN displacements of hydrogen in our DFT code, 3 runs (289 atoms): 272 to 965 s each on 16 vCPUs (AMD EPYC, Intel Xeon, Intel Xeon 6975P-C)."]}